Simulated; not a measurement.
{"film": "amorphous In–Zn oxide (In:Zn = 5:1)", "defect": "one added H", "series": "Added H atoms in amorphous In–Zn oxide (In:Zn = 5:1), from site to site", "method": "Plane-wave PAW DFT in our DFT code, at the one k-point (¼, ¼, ¼) and at the film's own fixed lattice. r²SCAN found the structures, with the middle of a smooth cutoff at 330 eV in the searches and then at 540 eV. HSE06, DD-PBE0 and HISS are single points at those structures, at 510 eV. DD-PBE0 has 1/ε∞ = 0.244 of exact exchange, by the film's calculated ε∞, and HISS is a double range-separated hybrid. An even number of electrons was relaxed without spin, and then tested for a lower magnetic state in r²SCAN, but in the hybrids only at saddles with a narrow gap. \"HSE06, relaxed\" is no single point, but has each structure converged again in HSE06. At each charge DFT relaxed starting structures about the site, and for a full shell that stayed there a learned potential proposed more. The lowest form at the site was taken, which needn't be the lowest in the cell. Where hops were searched, it then settled, step by step, into any lower minimum that it reaches with its electrons kept, either over less than 0.2 eV or, if that minimum is no hop away, by a way no higher than its lowest hop. Values are for the settled form unless they say otherwise. H was searched throughout one sphere, of radius 3.5 Å about an O, so its forms lie at different places. At +1 it's a hydroxyl. At −1 it was searched as H⁻ on metal, and separately as a hydroxyl beside two electrons that metals trap within 4.2 Å of the H, and a level takes the lower of those in each method unless it says otherwise. That second search mostly began by drawing two metals together as the O between them made way. It had no learned potential, hops or settling, so how fast its form arises is unknown, and charge 0 wasn't started from it. A hop moves an O or H by over 1.5 Å to another site, or changes what an H is bonded to. It keeps any trapped electrons at every minimum and saddle on its way, and in r²SCAN has a barrier back of at least 0.15 eV. Its barrier is r²SCAN's highest saddle over the start, with no zero-point energy or correction for images. Where it has several, those within 0.1 eV of that one were tested too, and some lower ones, as where its prefactor is large. Its rate adds the waiting time over any of them that lengthens the wait by a quarter or more in some method. An untested one may still be the slowest. A rate is along that one way, and counts no time in any minimum but the start. A hop's end may fall further. A single hop may be undone, so these aren't the activation energies of diffusion. Climbing-image nudged elastic bands (NEBs) ran towards the likeliest neighbouring minima. A saddle was sought at each hump, and any that converged was relaxed down both sides, until saddles, or NEBs with no hump, joined the two ends, or a few rounds had run. The lowest hops found are given, with each sort of end in turn. Rates are from harmonic transition-state theory with quantum modes and no thermal expansion, times Skodje and Truhlar's tunnelling factor for a parabolic barrier. A prefactor is one saddle's rate divided by exp(−barrier/kT), so it includes the zero-point energy, which the barrier leaves out. Every method's rate has r²SCAN's prefactor, in which any other mode within 15 cm⁻¹ of zero counts as 15. The modes are the whole cell's, at the lower cutoff. Structures and charges are r²SCAN's. In, Ga and Zn count as bonded to O within 2.65, 2.35 and 2.5 Å, and to H within 2.45, 2.2 and 2.25. A bond to O is broken or made if it passes that by 0.15 Å on both sides. Coordinates are in Å from the O, the vacant site, the H or the middle of two H.", "film's_making": "The film is modelled by 7 cubic, periodic and stoichiometric cells of 174 atoms, with no surface and no hydrogen of their own. A learned potential cooled each from a melt, at 30 K/ps from 1,900 to 700 K, at no pressure. Most compositions were cooled more slowly, but those like this one then tend to crystallise. 1 more of this film's cells was dropped for beginning to crystallise. r²SCAN relaxed the cells to zero pressure, though a cube keeps a shear stress of about 1 GPa, and aged them: it put a vacancy (neutral, and +2) or a proton at each O, or a hydride beside each metal atom, relaxed, undid that and relaxed again, and kept any form that was over 0.04 eV lower with no O–O or metal–metal bond. A wider search can still find lower ones. A sputtered or ALD film isn't made so, and its structure may differ.", "known_errors": "At 34 sites r²SCAN's search was repeated with twice the effort and another seed. Of their 50 lowest barriers, 37 stayed within 0.05 eV. The rest moved by a median of 24%, and three several-fold, mostly as the defect began in another form. At the full cutoff and with opposite finite differences, 12 hops' r²SCAN prefactors moved by 0.08 of a decade (root mean square; 20%), but the harmonic approximation itself wasn't tested. Converged again in cells eight times as large, in r²SCAN at the lower cutoff, 61 barriers moved by 0.10 eV (root mean square; 12% of their mean), and most where the defect rearranges the film widely. Nine more had saddles whose filled level lay over r²SCAN's conduction edge or within 0.3 eV of it, and at least four of those ionised. Even with their electrons kept at the defect, the nine fell by 25% on average (17% in HSE06 at those structures), and two by over 75%. At the same structures, 31 r²SCAN barriers differed in VASP by 0.05 eV (root mean square; 6%). Against the RPA at the same structures, 36 barriers of defects with H were on average 12% lower in r²SCAN, and 7 to 8% in HSE06 and DD-PBE0, while HISS's scattered by 12%. For 24 of bare vacancies, the root mean square difference was 5% in HSE06 and DD-PBE0, 10% in r²SCAN and 14% in HISS. ", "lab_check": "We found no measurement of single hops in a film, or of H⁻'s, so only H⁺'s long-range diffusion was tested. For H⁺ in crystalline In₂O₃, HSE06's diffusivity at 450 °C was 6 times the measured one, within our bar of 30 times, but its activation energy was 44% (0.21 eV) too high, which misses our bar of 25%. In amorphous InGaZnO₄, HSE06's diffusivity (a geometric mean of eight cells) was off from four measured ones by a factor of 12 (from the logarithms' root mean square), within the bar of 30, being about 12 times too low at 100 °C and 19 times too high at 400. Its activation energy was 54% (0.44 eV) over the slope through those four, which misses the bar of 25%, and the other methods' were 46 to 68% over. The search was widened after the first comparison, in which HSE06 had a factor of 14 and 61%. The four are from one study, by way of a later paper's figure, of films rich in H whose ratio we took to be 1:1:1, and don't lie on one line: deuterium's slope up to 200 °C is 0.89 eV, and H's from 300 °C is 1.29. In crystalline ZnO, where we set no bar as measured slopes disagree, HSE06's diffusivity at 300 °C was about 85 times two measured ones, which traps may lower. Models of films' anneals and transistors' drift that were built on like calculations have missed their tests against measurements.", "cell": {"atoms": "In60 Zn12 O102", "side_Å": 13.26, "film's_density_g/cm³": 6.63}, "site": "cell 7, site 101, an O that was chosen at random, apart from its cell's others", "charges": [{"charge": "+1", "start": {"hydrogen_is": "a hydroxyl", "hydrogen": [{"nearest_O_Å": 0.988, "next_O_Å": 1.88, "between_those_O_Å": 2.85, "nearest_O's_metals": "In at 2.23 Å (5 O), In at 2.23 Å (5 O), In at 2.27 Å (6 O)", "Bader_charge_e": 0.61}]}, "search": "16 relaxations at neighbouring places, 24 NEBs and 31 saddles", "hops": [{"hop": "the proton moves to another O", "saddles_on_the_way": 2, "H_moves_Å": [3.54], "film's_change": {"furthest_move": "O by 0.64 Å", "move_over_0.5_Å": "1 O and 1 In", "bonds_broken": "2 In–O", "bonds_made": "1 In–O"}, "saddle": {"its_unstable_mode_moves_most": "H", "hydrogen": [{"nearest_O_Å": 1.067, "next_O_Å": 1.47, "between_those_O_Å": 2.41, "nearest_O's_metals": "In at 2.13 Å (6 O), In at 2.13 Å (4 O), In at 2.16 Å (5 O)", "Bader_charge_e": 0.63}], "atoms_within_3.5_Å_of_the_moving_H_xyz": "H 0.00 0.00 0.00; O -0.96 -0.02 -0.47; O 0.82 0.74 0.97; In -0.61 2.08 -0.48; In -1.70 -1.03 1.26; O 1.31 1.89 -1.42; O -0.39 -2.57 1.38; O 0.95 -1.11 -2.56; In -1.86 -0.73 -2.30; In 2.76 1.36 0.24; In 0.52 1.19 2.97; O -1.89 0.55 2.62; O -1.91 -2.64 -1.12", "imaginary_wavenumber_cm⁻¹": 369}, "end": {"hydrogen_is": "a hydroxyl", "hydrogen": [{"nearest_O_Å": 0.993, "next_O_Å": 1.79, "between_those_O_Å": 2.75, "nearest_O's_metals": "In at 2.12 Å (5 O), In at 2.21 Å (6 O)", "Bader_charge_e": 0.62}]}, "end_over_the_start_eV": {"r²SCAN": -0.4, "HSE06": -0.39, "DD-PBE0": -0.39, "HISS": -0.38, "HSE06, relaxed": -0.38}, "barrier_eV": {"r²SCAN": 0.67, "HSE06": 0.78, "DD-PBE0": 0.78, "HISS": 0.93, "HSE06, relaxed": 0.79}, "barrier's_range_across_methods": {"eV": 0.26, "percent_of_their_mean": 33}, "zero-point_change_eV": -0.12, "rates": {"100 °C": {"prefactor_THz": 610.0, "log10_of_the_rate_per_second": {"r²SCAN": 5.7, "HSE06": 4.2, "DD-PBE0": 4.2, "HISS": 2.2, "HSE06, relaxed": 4.1}, "range_in_decades": 3.5, "H's_rate_over_D's": 2.3}, "250 °C": {"prefactor_THz": 290.0, "log10_of_the_rate_per_second": {"r²SCAN": 8.0, "HSE06": 6.9, "DD-PBE0": 6.9, "HISS": 5.5, "HSE06, relaxed": 6.9}, "range_in_decades": 2.5, "H's_rate_over_D's": 1.9}, "400 °C": {"prefactor_THz": 200.0, "log10_of_the_rate_per_second": {"r²SCAN": 9.3, "HSE06": 8.4, "DD-PBE0": 8.5, "HISS": 7.3, "HSE06, relaxed": 8.4}, "range_in_decades": 1.9, "H's_rate_over_D's": 1.7}}}, {"hop": "the proton moves to another O", "saddles_on_the_way": 3, "H_moves_Å": [3.25], "film's_change": {"furthest_move": "In by 1.40 Å", "move_over_0.5_Å": "3 In, 10 O and 1 Zn", "bonds_broken": "6 In–O and 3 Zn–O", "bonds_made": "8 In–O and 3 Zn–O"}, "saddle": {"its_unstable_mode_moves_most": "H", "hydrogen": [{"nearest_O_Å": 1.214, "next_O_Å": 1.25, "between_those_O_Å": 2.45, "nearest_O's_metals": "In at 2.10 Å (6 O), In at 2.16 Å (5 O)", "Bader_charge_e": 0.61}], "atoms_within_3.5_Å_of_the_moving_H_xyz": "H 0.00 0.00 0.00; O -0.03 0.89 -0.82; O -0.26 -0.86 0.87; In -1.09 2.08 0.56; Zn 2.36 -0.60 -0.93; In -1.01 -2.41 -0.23; O 2.57 1.18 -0.10; O -2.75 0.80 0.44; In 1.31 -1.59 2.13; O 2.19 -2.10 0.35; In 1.46 2.34 -1.43; O 1.46 -0.96 -2.65; O -0.14 1.95 2.53; O -1.52 -1.83 -2.17; In -0.36 -0.31 -3.29; In -3.12 -0.13 -1.49", "imaginary_wavenumber_cm⁻¹": 983}, "end": {"hydrogen_is": "a hydroxyl", "hydrogen": [{"nearest_O_Å": 0.974, "next_O_Å": 1.94, "between_those_O_Å": 2.58, "nearest_O's_metals": "In at 2.13 Å (6 O), In at 2.20 Å (5 O)", "Bader_charge_e": 0.57}]}, "end_over_the_start_eV": {"r²SCAN": 0.38, "HSE06": 0.4, "DD-PBE0": 0.4, "HISS": 0.47, "HSE06, relaxed": 0.39}, "barrier_eV": {"r²SCAN": 0.84, "HSE06": 0.79, "DD-PBE0": 0.8, "HISS": 0.81, "HSE06, relaxed": 0.8}, "barrier's_range_across_methods": {"eV": 0.04, "percent_of_their_mean": 5}, "zero-point_change_eV": -0.14, "rates": {"100 °C": {"prefactor_THz": 2700.0, "log10_of_the_rate_per_second": {"r²SCAN": 4.1, "HSE06": 4.7, "DD-PBE0": 4.6, "HISS": 4.5, "HSE06, relaxed": 4.6}, "range_in_decades": 0.6, "H's_rate_over_D's": 5.3}, "250 °C": {"prefactor_THz": 710.0, "log10_of_the_rate_per_second": {"r²SCAN": 6.8, "HSE06": 7.2, "DD-PBE0": 7.1, "HISS": 7.0, "HSE06, relaxed": 7.1}, "range_in_decades": 0.4, "H's_rate_over_D's": 3.2}, "400 °C": {"prefactor_THz": 370.0, "log10_of_the_rate_per_second": {"r²SCAN": 8.3, "HSE06": 8.6, "DD-PBE0": 8.6, "HISS": 8.5, "HSE06, relaxed": 8.6}, "range_in_decades": 0.3, "H's_rate_over_D's": 2.4}}}, {"hop": "the proton moves to another O", "saddles_on_the_way": 1, "H_moves_Å": [1.73], "film's_change": {"furthest_move": "In by 0.72 Å", "move_over_0.5_Å": "1 In", "bonds_broken": "2 In–O", "bonds_made": "1 In–O"}, "saddle": {"its_unstable_mode_moves_most": "H", "hydrogen": [{"nearest_O_Å": 1.184, "next_O_Å": 1.25, "between_those_O_Å": 2.39, "nearest_O's_metals": "In at 2.20 Å (5 O), In at 2.29 Å (6 O), In at 2.35 Å (5 O), In at 2.47 Å (6 O)", "Bader_charge_e": 0.59}], "atoms_within_3.5_Å_of_the_moving_H_xyz": "H 0.00 0.00 0.00; O -0.63 0.88 -0.48; O 1.00 -0.68 0.29; In 1.50 1.43 -0.34; In -2.24 -0.43 0.63; O -1.57 -1.61 -0.98; In 0.71 -2.22 -1.17; O -1.46 0.42 2.32; In -1.35 0.08 -2.50; O 1.48 2.19 1.60; O 2.02 0.80 -2.30; In -0.40 2.13 2.54; In 2.84 -1.51 1.23; O 0.10 -1.59 -3.11", "imaginary_wavenumber_cm⁻¹": 850}, "end": {"hydrogen_is": "a hydroxyl", "hydrogen": [{"nearest_O_Å": 0.974, "next_O_Å": 2.0, "between_those_O_Å": 2.7, "nearest_O's_metals": "In at 2.17 Å (5 O), In at 2.27 Å (6 O), In at 2.39 Å (6 O)", "Bader_charge_e": 0.56}]}, "end_over_the_start_eV": {"r²SCAN": 0.75, "HSE06": 0.67, "DD-PBE0": 0.68, "HISS": 0.62, "HSE06, relaxed": 0.67}, "barrier_eV": {"r²SCAN": 0.92, "HSE06": 0.91, "DD-PBE0": 0.92, "HISS": 0.96, "HSE06, relaxed": 0.92}, "barrier's_range_across_methods": {"eV": 0.04, "percent_of_their_mean": 5}, "zero-point_change_eV": -0.14, "rates": {"100 °C": {"prefactor_THz": 2000.0, "log10_of_the_rate_per_second": {"r²SCAN": 2.9, "HSE06": 3.0, "DD-PBE0": 2.9, "HISS": 2.4, "HSE06, relaxed": 2.9}, "range_in_decades": 0.6, "H's_rate_over_D's": 3.2}, "250 °C": {"prefactor_THz": 720.0, "log10_of_the_rate_per_second": {"r²SCAN": 6.0, "HSE06": 6.1, "DD-PBE0": 6.0, "HISS": 5.6, "HSE06, relaxed": 6.0}, "range_in_decades": 0.4, "H's_rate_over_D's": 2.4}, "400 °C": {"prefactor_THz": 420.0, "log10_of_the_rate_per_second": {"r²SCAN": 7.7, "HSE06": 7.8, "DD-PBE0": 7.7, "HISS": 7.5, "HSE06, relaxed": 7.7}, "range_in_decades": 0.3, "H's_rate_over_D's": 2.1}}}]}, {"charge": "−1", "start": {"hydrogen_is": "H on metal", "hydrogen": [{"nearest_O_Å": 2.523, "its_metals": "In at 1.74 Å (5 O), In at 1.83 Å (5 O)", "Bader_charge_e": -0.43}]}, "search": "62 relaxations at neighbouring places, 22 NEBs and 29 saddles", "ionising": "It can give electrons to the conduction band, as it becomes a hydroxyl. In r²SCAN the lowest such way found has its top 0.68 eV over the start. That is only an upper bound, and has no rate, since the band lies well over its true edge at this k-point.", "hops": [{"hop": "H moves among the metals", "saddles_on_the_way": 4, "at_the_highest": "a rearrangement on the way", "H_moves_Å": [2.02], "film's_change": {"furthest_move": "O by 2.11 Å", "move_over_0.5_Å": "6 O, 1 In and 1 Zn", "bonds_broken": "5 In–O and 1 Zn–O", "bonds_made": "5 In–O and 1 Zn–O"}, "saddle": {"its_unstable_mode_moves_most": "O", "hydrogen": [{"nearest_O_Å": 2.467, "its_metals": "In at 1.78 Å (4 O), In at 2.11 Å (5 O)", "Bader_charge_e": -0.37}], "moving_O's_metals": "Zn at 1.91 Å (4 O), In at 2.11 Å (5 O), In at 2.18 Å (4 O)", "atoms_within_3.5_Å_of_the_moving_O_xyz": "O 0.00 0.00 0.00; Zn 0.10 1.25 -1.44; In -0.48 -0.03 2.05; In 0.13 -2.17 -0.22; H -0.58 -2.04 1.40; O -2.37 0.73 1.28; O 1.18 -1.63 -1.97; In -2.88 -0.54 -0.26; O 2.03 1.49 -1.73; In 2.83 -0.47 -1.39; O -1.93 -2.32 -1.04; O -1.52 2.50 -1.44; O 3.00 -1.19 0.62; O 0.29 1.80 2.76; O -0.34 0.87 -3.33; In -2.11 2.69 0.63"}, "end": {"hydrogen_is": "H on metal", "hydrogen": [{"nearest_O_Å": 2.415, "its_metals": "In at 1.81 Å (4 O), In at 2.13 Å (6 O)", "Bader_charge_e": -0.44}]}, "end_over_the_start_eV": {"r²SCAN": 0.16, "HSE06": 0.14, "DD-PBE0": 0.14, "HISS": 0.16, "HSE06, relaxed": 0.15}, "barrier_eV": {"r²SCAN": 0.33, "HSE06": 0.37, "DD-PBE0": 0.36, "HISS": 0.47, "HSE06, relaxed": 0.38}, "barrier's_range_across_methods": {"eV": 0.15, "percent_of_their_mean": 38}, "notes": ["It has no rates, as the start or the saddle has another imaginary mode, or the saddle none."]}, {"hop": "H moves among the metals", "saddles_on_the_way": 1, "H_moves_Å": [2.53], "film's_change": {"furthest_move": "O by 1.43 Å", "move_over_0.5_Å": "4 O and 1 Zn", "bonds_broken": "2 In–O", "bonds_made": "3 In–O"}, "saddle": {"its_unstable_mode_moves_most": "H", "hydrogen": [{"nearest_O_Å": 2.126, "its_metals": "In at 1.87 Å (5 O), In at 1.99 Å (5 O), Zn at 2.17 Å (4 O)", "Bader_charge_e": -0.4}], "atoms_within_3.5_Å_of_the_moving_H_xyz": "H 0.00 0.00 0.00; In -1.85 -0.04 0.25; In 1.08 -1.65 0.26; O 1.80 0.76 0.84; Zn 1.04 1.76 -0.72; O -0.99 -1.99 -0.51; O -1.21 1.30 1.79; In 0.66 0.66 2.59; O 2.22 -1.05 -1.39; O 0.63 1.34 -2.59; O -2.43 0.62 -1.71; O -0.55 3.02 -0.86; Zn 1.09 -0.43 -3.10; O -2.53 -1.58 1.74", "imaginary_wavenumber_cm⁻¹": 242}, "end": {"hydrogen_is": "H on metal", "hydrogen": [{"nearest_O_Å": 2.418, "its_metals": "Zn at 1.60 Å (3 O), In at 1.92 Å (5 O)", "Bader_charge_e": -0.42}]}, "end_over_the_start_eV": {"r²SCAN": 0.57, "HSE06": 0.55, "DD-PBE0": 0.55, "HISS": 0.56}, "barrier_eV": {"r²SCAN": 1.09, "HSE06": 1.1, "DD-PBE0": 1.1, "HISS": 1.24, "HSE06, relaxed": 1.12}, "barrier's_range_across_methods": {"eV": 0.15, "percent_of_their_mean": 13}, "zero-point_change_eV": -0.05, "rates": {"100 °C": {"prefactor_THz": 45.0, "log10_of_the_rate_per_second": {"HSE06": -1.3, "DD-PBE0": -1.2, "HISS": -3.1, "HSE06, relaxed": -1.4}, "range_in_decades": 1.8, "H's_rate_over_D's": 1.5}, "250 °C": {"prefactor_THz": 33.0, "log10_of_the_rate_per_second": {"HSE06": 2.9, "DD-PBE0": 2.9, "HISS": 1.6, "HSE06, relaxed": 2.8}, "range_in_decades": 1.3, "H's_rate_over_D's": 1.4}, "400 °C": {"prefactor_THz": 29.0, "log10_of_the_rate_per_second": {"HSE06": 5.2, "DD-PBE0": 5.2, "HISS": 4.2, "HSE06, relaxed": 5.1}, "range_in_decades": 1.0, "H's_rate_over_D's": 1.3}}, "notes": ["At the saddle, in r²SCAN, the highest filled level lies over the conduction edge or within 0.3 eV of it, so in a larger cell the band may take its electrons.", "At the end, relaxing in HSE06 led to another structure, with a move of 0.8 Å, so that has no value."]}]}], "note_on_the_runs": "A run of rough relaxations has up to four, with the time of all and the steps of the longest.", "run_times": ["rough r²SCAN relaxations of a search, in our DFT code, 21 runs (175 atoms): 158 to 794 s each on 8 vCPUs (AMD EPYC).", "rough r²SCAN bands, with their saddles and descents, in our DFT code, 46 runs (175 atoms): 274 to 2,899 s each on 8 vCPUs (AMD EPYC).", "r²SCAN saddle search and single point, in our DFT code, 6 runs (175 atoms): 192 to 344 s each on 8 vCPUs (AMD EPYC).", "single points in HSE06, DD-PBE0, HISS, with the search for lower states, in our DFT code, 10 runs (175 atoms): 37 to 65 s each on one H200.", "HSE06 saddle search and single point, in our DFT code, 5 runs (175 atoms): 29 to 34 s each on one H200.", "r²SCAN relaxation and single point, in our DFT code, 5 runs (175 atoms): 165 to 294 s each on 8 vCPUs (AMD EPYC).", "HSE06 relaxation and single point, in our DFT code, 5 runs (175 atoms): 21 to 24 s each on one H200.", "the whole cell's rough r²SCAN force constants, by finite differences, in our DFT code, 7 runs (175 atoms): 175 to 215 s each on one H200."]}